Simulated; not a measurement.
{"formula": "Mg5Zn4", "space_group": "C2/m", "property": "orbital make-up of the electronic states", "method": {"name": "r²SCAN, with Löwdin's projections of the states", "program": "our DFT code", "known_error": "In our tests on 61 crystals, our DFT code and VASP agreed within 0.05 eV on a centre and 1 point on a share nine times in ten, but another choice of orbitals often changes a share by 10 to 60% of itself, and typically moves a centre by 0.1 eV, or by 0.3 for an early metal's d and 0.7 for a metal's p."}, "notes": ["Our DFT code projects the states on free atoms' orbitals, made orthogonal by Löwdin's method, and our own script averages over energy, so counts and shares are approximate.", "A shell's centre is the mean energy of the middle 80% of its filled states, over all its element's atoms, and its marks are the means around their 10% and 90% points. Its count includes its share of the bonds, so a formally empty shell has one too.", "In our tests against measurement (in arXiv:1505.05245 and arXiv:2007.11150), r²SCAN put the d states of Zn and Cd 1.6 to 3.2 eV too high.", "Energies are from the Fermi level, and states are counted down to −17 eV. A shell may have gaps between its marks, so its centre is a mean and needn't be a level. Weight in a distant band can pull a mark far out, and the centre too.", "Densities of states are of both spins, and are converged to about 5%, except beside narrow peaks and in dips. Those at the Fermi level are averaged over about 0.1 eV, so beside a steep edge they take in its tail."], "caution": "Some of these results are doubtful; see the notes after them.", "structure": {"cell": {"a": 9.726, "b": 4.378, "c": 8.739, "beta": 112.47}, "sites": [["Mg", "2a", 0, 0, 0], ["Mg", "4i", 0.1052, 0, 0.3968], ["Mg", "4i", 0.2368, 0, 0.8259], ["Zn", "4i", 0.3806, 0, 0.3815], ["Zn", "4i", 0.4611, 0, 0.1486]], "relaxed_in": "r²SCAN", "starting_structure": "a calculated one from the Alexandria database"}, "values": {"filled_shells": {"Zn 3d": {"electrons_per_atom": 10.0, "centre_eV": -7.63, "lower_mark_eV": -8.0, "upper_mark_eV": -7.3}}, "states_at_the_fermi_level_per_eV_per_atom": 0.33, "mean_states_per_eV_per_atom_in_ranges_from_the_fermi_level": {"−1.5 to 0 eV": 0.36, "−0.3 to 0 eV": 0.35, "0 to 0.3 eV": 0.31, "0 to 1.5 eV": 0.31}, "shares_at_the_fermi_level_percent": {"Zn 3d": 1, "the rest": 99}, "states_at_the_fermi_level_per_eV_per_atom_of_its_element": {"Zn 3d": 0.005}}, "ground_state": {"method": "r²SCAN", "program": "our DFT code", "energy_above_hull_meV_per_atom": 76, "magnetic_order": "none"}, "notes_on_the_results": {"notes": ["Within 1.5 eV of the Fermi level the density of states, per eV and atom and averaged over about 0.1 eV, is highest (0.39) at −0.90 eV. Within 1.5 eV of the Fermi level it is lowest (0.29) at +1.20 eV.", "The rest of the states lies in shells that aren't named, such as most elements' outer s, or in no orbital, as between the atoms. At the Fermi level it is so large that the named shells are a poor description. Most metals' empty p shells aren't projected on, so their neighbours' counts and shares take in part of that weight."]}, "run_times": {"this_property": ["Our DFT code, r²SCAN single point with density of states (9 atoms, 9×9×9 k-mesh, 17×17×17 k-mesh for the density of states): 62 s on 16 vCPUs (AMD EPYC)."]}}